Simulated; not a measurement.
{"formula": "Zr5Ru4Ga", "space_group": "P4/mmm", "property": "electric field gradients and quadrupole couplings", "method": {"name": "r²SCAN", "program": "dft", "known_error": "In our tests on 74 crystals, 83 quadrupole couplings of various elements lay typically 10% from the measured ones, and within 25% four times in five, though small ones can be far off."}, "notes": ["The gradients are for atoms at rest. Vzz is the tensor's principal value of largest size. A coupling is the size of eQVzz/h, for the isotope's tabulated quadrupole moment Q (Stone, IAEA, INDC(NDS)-0833, 2021). A site's number counts its element's sites in the structure's order."], "caution": "Some of these results are doubtful; see the notes after them.", "structure": {"cell": {"a": 3.268, "c": 16.481}, "sites": [["Zr", "1a", 0, 0, 0], ["Zr", "2g", 0, 0, 0.1969], ["Zr", "2g", 0, 0, 0.3924], ["Ru", "2h", 0.5, 0.5, 0.0983], ["Ru", "2h", 0.5, 0.5, 0.2955], ["Ga", "1d", 0.5, 0.5, 0.5]], "relaxed_in": "r²SCAN", "starting_structure": "a calculated one from the Alexandria database"}, "values": {"sites": {"Zr1": {"Vzz_1e21_V_per_m2": null}, "Zr2": {"Vzz_1e21_V_per_m2": -0.88, "asymmetry": 0.0, "isotope": "91Zr", "quadrupole_coupling_size_MHz": 3.75, "highest_NQR_line_MHz": 1.12}, "Zr3": {"Vzz_1e21_V_per_m2": 0.09, "asymmetry": 0.0, "isotope": "91Zr", "quadrupole_coupling_size_MHz": 0.367, "highest_NQR_line_MHz": 0.11}, "Ru1": {"Vzz_1e21_V_per_m2": -0.06, "asymmetry": 0.0, "isotope": "101Ru", "quadrupole_coupling_size_MHz": 0.651, "highest_NQR_line_MHz": 0.195}, "Ru2": {"Vzz_1e21_V_per_m2": 0.88, "asymmetry": 0.0, "isotope": "101Ru", "quadrupole_coupling_size_MHz": 9.76, "highest_NQR_line_MHz": 2.93}, "Ga": {"Vzz_1e21_V_per_m2": -1.73, "asymmetry": 0.0, "Vzz_axis": "along c", "isotope": "69Ga", "quadrupole_coupling_size_MHz": 7.14, "highest_NQR_line_MHz": 3.57}}}, "ground_state": {"method": "r²SCAN", "program": "dft", "energy_above_hull_meV_per_atom": 65, "magnetic_order": "none"}, "notes_on_the_results": {"notes": ["In 10²¹ V/m², Vzz comes out as −0.02 (asymmetry 0.00) at Zr1. That isn't given as a value, since it changes much with the k-points.", "By Löwdin's projections, Ga's p orbital along the axis of Vzz holds 0.90 electrons, and the two across it 0.80 each on average. These counts move charge from anions to cations, so they compare only between sites with like neighbours, and to about 0.03 electron. In our tests an imbalance of under 0.2 electron followed the gradient poorly.", "At Zr2, Zr3, Ru1 and Ru2, a coarser mesh of k-points may change the gradient by up to a quarter, or by 0.04 × 10²¹ V/m² where it is small."]}, "run_times": {"this_property": ["r²SCAN single point with electric field gradients, 2 runs (10 atoms): 11 s (1,176 k-points) and 19 s (2,352 k-points) on 16 vCPUs (AMD EPYC).", "r²SCAN single point (10 atoms, 484 k-points): 24 s on 4 vCPUs (AMD EPYC).", "Together these used 9.6 vCPU-minutes."]}}